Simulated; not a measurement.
{"property": "binding energies and charge levels of a defect pair", "host": "zinc-blende GaAs", "formula": "GaAs", "space_group": "F-43m", "defect": "Se on a site of As next to Si on a site of As", "symbol": "Se_As–Si_As", "method": "The defects' values and the gaps are calculated by DFT, and not measured. The main ones are the hybrid HSE06's, with r²SCAN's beside them where those were obtained. The program is the DFT code, a plane-wave PAW code, at 420 eV, with one mean-value k-point in each supercell. In every functional the cell is held at r²SCAN's lattice, and the host's sites and the distances between them are r²SCAN's. At each charge r²SCAN relaxed many starts in the small cell (sites, bonds made or broken, spins and random moves), and the best of those in the main cell. HSE06 then relaxed the best few at the charges that might be stable, with further starts where a carrier might settle on one atom. In the main cell the lowest states' energies add r²SCAN's change from that k-point to a 2×2×2 mesh. Charged cells have Kumagai and Oba's correction (Phys. Rev. B 89, 195205), by our own code, with the static permittivity. Band edges are the perfect crystal's in the same functional, a hybrid's from a coarse mesh plus r²SCAN's change to a fine one, and they aren't shifted to the measured gap. As a check of the size, r²SCAN's lowest structures were relaxed again in the large cell. There is no spin–orbit coupling, dispersion term or vibrational energy. Each run's spin is collinear and fixed. Open shells with no net spin were tried only on dangling bonds in a covalent crystal, or where some moments had turned over by themselves. Holes on separate anions were mostly tried only with parallel spins, so their net spin is undecided.", "known_error": "Against 60 measured levels of pairs, most of them in Si and none a deep one in an oxide, this method's HSE06 missed by 0.09 eV on average and by at most 0.42, so close levels or spins may be in the wrong order, and 14 of the 60 came out metastable or at or beyond a band's edge. Against 18 measured binding energies HSE06 missed by 0.21 eV on average and by at most 0.74, nearly always binding too strongly. Other functionals' values weren't checked against measurements. Levels in wide-gap oxides and nitrides are probably less sure, since they move with the share of exact exchange. The large cell moved about 95% of r²SCAN's levels and bindings by 0.09 eV or less, though it tends to move a layered host's further. Searching 61 defects again, with three times the random moves, found a lower state in HSE06 for 5 of them, by 0.2 to 0.5 eV, and at 7 of 183 stable charges.", "definitions": "The two parts are nearest neighbours of their kinds of site, and an interstitial lies beside its partner or on an atom beside it. A binding energy is the separate parts' energy less the pair's, so it's positive where they attract. At a fixed charge the parts share it in the cheapest way that their counted states allow, which may leave a hole (h⁺) or an electron (e⁻) to the crystal. At a given Fermi level each has its own stable charge, and electrons come and go at that level. A neutral defect is the lowest of its neutral state and its charged ones with their carriers given to the crystal, at the band's edge or self-trapped. Each charge has the lowest sites, shape and spin that were found for it, so a level may join states on unlike sites. Levels are thermodynamic. Stable charges, structures and unlabelled values are HSE06's. A level at or just beyond an edge is of a localised state, and may lie inside the real gap, above all where HSE06's is too narrow. Another functional's values are for the same charges, from its own valence band, and may lie outside its own gap. They're left out where no such state was obtained in it, or its lowest isn't counted. A state isn't counted if a carrier has over 30% of its weight spread on the far half of the atoms, so shallow, hydrogen-like levels are missing, and such a donor or acceptor shows as charged across the gap. Nor is one in which the host breaks down at an extreme charge, by joining its anions with more holes than the parts bring or by further atoms leaving their sites, though most that have a milder charge's shape do count, as do most pairs with v_O at +2. Such states weren't searched in full. A state's energy is its cell's less the perfect cell's, with its electrons exchanged at the valence band's top and no reservoir for its atoms. Its nearest atoms are in Å from its middle. An atom's moment is the spin in its share of the cell, which can be a neighbour's dangling bond's. A small v is a vacancy.", "notes_with_values_in_HSE06_unless_they_name_another_method": [], "band_gap_eV": {"HSE06": 1.35, "r2SCAN": 0.96}, "binding_energies": {"at_fixed_charge": [{"reaction": "Se_As(+1) + Si_As(-1) → Se_As–Si_As(0)", "binding_eV": {"HSE06": 0.29, "r2SCAN": 0.28, "r2SCAN_in_the_large_cell": 0.28}}], "by_fermi_level_in_HSE06": [{"fermi_level": "the valence band's top", "reaction": "Se_As(+1) + Si_As(-1) → Se_As–Si_As(0)", "binding_eV": {"HSE06": 0.29}}, {"fermi_level": "mid-gap", "reaction": "Se_As(+1) + Si_As(-1) → Se_As–Si_As(0)", "binding_eV": {"HSE06": 0.29}}, {"fermi_level": "the conduction band's bottom", "reaction": "Se_As(+1) + Si_As(-1) → Se_As–Si_As(0)", "binding_eV": {"HSE06": 0.29}}], "between_neutral_defects_in_HSE06": {"binding_eV": {"HSE06": 1.64}, "with_their_carriers_in_the_crystal": ["Se_As(+1)", "Si_As(-1)"]}, "further_apart_in_r2SCAN": {"charge": 0, "about": "Some pairings beyond nearest neighbours, on the nearest pair's kinds of site, each relaxed once at its spin, with no search. A negative energy means that it's bound more strongly.", "pairings": [{"sites_apart_Å": 5.67, "energy_above_the_nearest_pair_eV": {"r2SCAN": 0.08}}]}}, "stable_charges_in_HSE06": [0], "charge_transition_levels": [], "parts_alone": {"Se_As": {"stable_charges_in_HSE06": [1], "charge_transition_levels": []}, "Si_As": {"stable_charges_in_HSE06": [-1], "charge_transition_levels": []}}, "states": [{"method": "HSE06, with r²SCAN's change to the finer mesh in its energy", "charge": 0, "stable_for_fermi_levels_eV": [0.0, 1.35], "net_spin_μB": 0, "structure": "One Se lies on a 4-fold site of As, with 4 Ga at 2.53 to 2.60 Å. One Si lies on a 4-fold site of As, with 4 Ga at 2.37 to 2.38 Å. Those two atoms are 4.03 Å apart.", "energy_eV": {"HSE06": 3608.529}, "of_which_Kumagai_Oba_correction_eV": 0, "nearest_atoms": ["Se 1.43 -1.43 0.02", "Si -1.43 1.43 -0.02", "Ga -0.11 0.11 1.45", "Ga -2.81 0.04 -1.36", "Ga -0.04 2.81 -1.36", "Ga -2.79 2.79 1.39", "Ga 2.89 -2.89 1.48", "Ga -0.06 -2.88 -1.47", "Ga 2.88 0.06 -1.47"]}], "search": {"charges_tried": [-2, -1, 0, 1, 2], "r2SCAN_relaxations_in_the_small_cell": 216, "r2SCAN_relaxations_in_the_main_cell": 12, "HSE06_relaxations": 1}, "host_crystal": {"lattice": "relaxed in r²SCAN", "primitive_cell_Å": ["2.8335 -2.8335 0.0000", "-2.8335 0.0000 -2.8333", "2.8335 2.8335 0.0000"], "atoms_Å": ["Ga 0.0000 0.0000 0.0000", "As 1.4167 -1.4167 -1.4167"], "static_permittivity_in_r2SCAN_xx_yy_zz": [13.6, 13.6, 13.6], "supercells": {"small": {"atoms": 64, "nearest_image_Å": 11.3}, "main": {"atoms": 216, "nearest_image_Å": 17.0, "matrix": [[3, 6, 3], [3, 0, 3], [3, 0, -3]], "k_point": [0.23, -0.23, -0.25]}, "large": {"atoms": 440, "nearest_image_Å": 23.7}}}, "run_times": ["search of many r²SCAN relaxations, four at a time, in the small cell, 9 runs (64 atoms): 625 to 1,954 s each on 16 vCPUs (AMD EPYC).", "r²SCAN relaxation, in the main cell: 72 s on 32 vCPUs (AMD EPYC).", "r²SCAN relaxation, in the main cell, 13 runs: 7 to 18 s each on one H100.", "HSE06 band edges, in the primitive cell (2 atoms): 15 s on 32 vCPUs (AMD EPYC).", "r²SCAN band edges, in the primitive cell, 2 runs (2 atoms): 6 to 25 s each on 32 vCPUs (AMD EPYC).", "HSE06 relaxation, in the main cell, 2 runs: 16 to 20 s each on one H100.", "r²SCAN single point, in the main cell on 2×2×2 k-points: 273 s on 32 vCPUs (AMD EPYC).", "r²SCAN single point, in the main cell on 2×2×2 k-points, 6 runs: 11 to 12 s each on one H100.", "r²SCAN single point, in the main cell: 5 s on one H100.", "r²SCAN relaxation, in the large cell, 2 runs: 14 to 19 s each on one H100."]}